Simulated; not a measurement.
{"formula": "FeH2Br5", "space_group": "P2_1/m", "property": "effective masses", "method": {"name": "r²SCAN+U+rVV10 without spin–orbit coupling or phonons, as the bare bands' conductivity masses, averaged over each edge's carriers at 300 K", "program": "The DFT code and BoltzTraP2 26.3.1"}, "notes": ["A carrier's mass is the harmonic mean over directions.", "The distance to the next band is the least at one k-point, among the states within 0.1 eV of the edge.", "The moments are held in their order, which a real crystal may have lost at 300 K. Another order, even of nearly the same energy, can halve or double a heavy mass.", "Values are capped at 50 mₑ. A heavier mass is only rough, and the interpolation's noise can make it far too light.", "These masses can depend strongly on the U, and with the same U two codes differed by a quarter in one of our tests. Real carriers in such a crystal may hop as small polarons, which are left out.", "The remaining notes are on the crystal's structure and ground state.", "In our tests on five chlorides and bromides, the gap in r²SCAN with a U was up to 1.5 eV too narrow.", "r²SCAN+U+rVV10 can choose the wrong magnetic order, or give one to a crystal that really has none."], "caution": "Some of these results are doubtful; see the notes after them.", "values": {"electron_mass_mₑ": 8.3, "electron_masses_by_direction_mₑ": {"along a": 2.9, "along b": "over 50", "normal to the ab plane": "over 50"}, "electron_density_of_states_mass_mₑ": 10, "effective_density_of_conduction_states_at_300_K_per_cm3": 8e+20, "distance_to_the_next_conduction_band_of_its_spin_eV": 0.0, "hole_mass_mₑ": 2.8, "hole_masses_by_direction_mₑ": {"at 17° from a": 1.4, "along b": 5.5, "at 17° from the normal to the ab plane": 7.0}, "hole_density_of_states_mass_mₑ": 4.2, "effective_density_of_valence_states_at_300_K_per_cm3": 2.2e+20, "distance_to_the_next_valence_band_of_its_spin_eV": 0.0}, "structure": {"cell": {"a": 3.895, "b": 14.394, "c": 8.562, "beta": 103.79}, "sites": [["Fe", "2e", -0.1001, 0.25, 0.2816], ["H", "4f", 0.6014, 0.5904, 0.276], ["Br", "2e", 0.3068, 0.25, 0.1028], ["Br", "4f", 0.2809, 0.5757, 0.1562], ["Br", "4f", -0.0324, 0.1168, 0.4315]], "relaxed_in": "r²SCAN+U+rVV10 (U = 2.5 eV on Fe)", "starting_structure": "a calculated one from the Alexandria database"}, "ground_state": {"method": "r²SCAN+U+rVV10", "program": "dft", "energy_above_hull_meV_per_atom": 71, "magnetic_order": "antiferromagnetic"}, "notes_on_the_results": {"notes": ["Electrons: 2.85 mₑ along a, 130 along b and 210 normal to the ab plane, with a harmonic mean of 8.25. Their density-of-states mass, with all bands and valleys, is 10.0 mₑ. At the edge's own wavevector, the next band of its spin lies 0.02 eV higher. Among the states within 0.1 eV of the edge, that vertical distance falls to zero.", "HSE06 puts a band edge in another valley, so the masses may differ from these.", "The magnetic cell is twice as large as the crystal's primitive cell. That folds the bands, so the next band can be the same one, brought from another wavevector.", "The remaining notes are on the crystal's structure and ground state.", "The crystal's relaxation moved far from the starting structure."], "on_the_method": {"known_error": "We have no test on magnets or on bands as narrow as its electrons', whose masses depend strongly on the functional and the U, and whose real carriers often hop as small polarons."}}, "run_times": {"this_property": ["r²SCAN+U+rVV10 single point with band energies, 7 runs (32 atoms, 48 k-points, spin-polarised): from 37 s (bands at 1 k-point) to 5.0 min (bands at 320 k-points) on 16 vCPUs (Intel Xeon), summing to 19 min.", "BoltzTraP2, band interpolation and Boltzmann transport (32 atoms, 40 bands, 457 irreducible k-points): 17 s on 4 vCPUs (AMD EPYC).", "Together these used 5.0 vCPU-hours."]}}